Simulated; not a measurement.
{"formula": "ZnF2", "space_group": "P4_2/mnm", "property": "relaxed structure and formation energy", "method": {"name": "r²SCAN", "program": "dft", "known_error": "On oxides and halides in our tests, it missed measured formation enthalpies by 0.07 eV per atom and volumes by 1% on average. Its competing phases and elements may have used any of our builds. Put on one zero, their energies agreed within 0.13 meV per atom in nine of ten, but about one magnetic run in fifty ended in another state."}, "notes": ["A learned potential took the relaxation's first steps, and DFT finished it. No distortion of lower symmetry was looked for, except any that an order of spins or orbitals brings, so the crystal may be unstable against one.", "The hull is built from a list of measured and predicted phases of these elements, in the same method. Most of those were relaxed by a learned potential and then loosely by DFT, which in a few left the potential's cell as it was.", "The formation energy is relative to hcp Zn and F₂ molecules.", "The gap of a halide in r²SCAN is typically 25 to 35% too narrow, by our tests."], "structure": {"cell": {"a": 4.703, "c": 3.127}, "sites": [["Zn", "2a", 0, 0, 0], ["F", "4f", 0.3032, 0.3032, 0]], "relaxed_in": "r²SCAN", "before_relaxation": {"source": "a measured one from the Crystallography Open Database", "space_group": "P4_2/mnm", "cell": {"a": 4.704, "c": 3.134}, "sites": [["Zn", "2a", 0, 0, 0], ["F", "4f", 0.3035, 0.3035, 0]]}}, "values": {"formation_energy_eV_per_atom": -2.591, "energy_above_hull_meV_per_atom": 0, "cohesive_energy_eV_per_atom": 3.67, "band_gap_eV": 4.28, "gap_is_direct": true, "least_direct_gap_eV": 4.28, "density_g_per_cm3": 4.96, "volume_Å3_per_atom": 11.53, "magnetic_order": "none", "dimensions_of_bonding": 3, "is_polar": false, "nearest_neighbours_Å": {"Zn–F": 2.02}, "neighbours": {"Zn": "6 F (2 at 2.02 and 4 at 2.04 Å) [ZnF₆ octahedron, angles 80 to 100°]", "F": "3 Zn (1 at 2.02 and 2 at 2.04 Å)"}, "shortest_distances_of_other_pairs_Å": {"Zn–Zn": 3.13}, "lowest_mixture_of_other_formulas": [{"formula": "F2", "space_group": "C2/c", "share_of_atoms": 0.667, "formation_energy_eV_per_atom": -0.048, "structure_is_from": "the Materials Project"}, {"formula": "Zn", "share_of_atoms": 0.333}], "energy_above_that_mixture_meV_per_atom": -2559}, "measured": ["Measured at 293 K: a = 4.704 Å and c = 3.134 Å (O'Toole and Streltsov, Acta Crystallographica B, 2001; COD 2103615). The relaxed volume is 0.3% smaller. In the measured cell, the relaxed fractional coordinates put every atom within 0.01 Å of its measured place.", "The measured enthalpy of formation is −2.64 eV per atom, at 298 K, taken here to be of the form with space group P4_2/mnm (quoted by Stevanović et al., Physical Review B, 2012).", "The measured pressure of the first change of structure is 4.5 GPa, to the CaCl₂ type, at room temperature, by Raman scattering (quoted by Schleck et al., arXiv:0910.3137, 2009).", "The measured heat capacity is 21.9 J/(K·mol of atoms), at 298.15 K (quoted by the CRC Handbook of Chemistry and Physics, 2000).", "The measured standard entropy is 24.57 J/(K·mol of atoms), at 298.15 K (quoted by the CRC Handbook of Chemistry and Physics, 2000).", "The measured highest Raman-active phonon that isn't an LO mode is 522 cm⁻¹, at room temperature, by Raman scattering, on a single crystal (Porto et al., Physical Review, 1967).", "The measured refractive index is 1.529, for light polarised along c, on a powder (Swanson et al., NBS Circular 539, 1956).", "The measured refractive index is 1.502, for light polarised in the basal plane, on a powder (Swanson et al., NBS Circular 539, 1956).", "The measured isotropic chemical shift of its F atoms is −200.7 ppm, relative to CFCl₃, by magic-angle-spinning NMR (quoted by Sadoc et al., arXiv:1105.1645, 2011).", "The measured elastic constants are C₁₁ = 125.5 GPa, C₁₂ = 91.8 GPa, C₁₃ = 83 GPa, C₃₃ = 192.2 GPa, C₄₄ = 39.5 GPa and C₆₆ = 80.7 GPa (quoted by Gan et al., arXiv:2209.10087, 2022).", "A measured enthalpy of formation is usually for about 298 K, and from the elements in their standard states. It includes zero-point motion and the heat that the compound and its elements take up from 0 K, which a calculated formation energy leaves out.", "Measured: band gap 7.0 eV.", "Measured: cohesive energy 3.63 eV per atom (heats of formation).", "Measured: cohesive energy 244.8 kcal/mol.", "Measured: density 4.95 g/cm³ (rutile, 296 K, X-ray density).", "Measured: density 4.84 g/cm³ (tetragonal).", "Measured: density 4.95 g/cm³ (298 K).", "Measured: formation enthalpy -764.4 kJ/mol (298 K, fluorine bomb calorimetry).", "Measured: volume 11.56 Å³/atom (diffraction).", "Measured: volume 11.55 Å³/atom (diffraction)."], "notes_on_the_results": {"notes": ["Through its 6 F, Zn shares edges with 2 Zn, and corners with 8 Zn (Zn–F–Zn 130°).", "Another structure of this formula, one from the Materials Project in space group Pbcn, lies 3 meV per atom above the crystal, which counts as a tie, and its volume is about 2% smaller.", "The relaxed crystal is itself among the listed phases, one from the Materials Project, and the Materials Project or the COD lists a sample in its space group.", "No moments survive from a start with parallel spins.", "The band gap is direct, at Γ."]}, "run_times": {"relaxation_and_ground_state": ["r²SCAN single point, 2 runs (6 atoms): 6 s (128 k-points, spin-polarised) and 6 s (512 k-points) on 4 vCPUs (AMD EPYC).", "r²SCAN relaxation (6 atoms, 128 k-points, 5 steps): 7 s on 4 vCPUs (AMD EPYC).", "r²SCAN single point with band energies, 2 runs (6 atoms, 128 k-points): 3 s (bands at 27 k-points) and 4 s (bands at 108 k-points) on 4 vCPUs (AMD EPYC).", "Together these used 1.7 vCPU-minutes."]}}